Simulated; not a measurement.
{"formula": "RbCuGaF6", "space_group": "C2", "property": "electric field gradients and quadrupole couplings", "method": {"name": "r²SCAN+U (U = 3 eV on Cu)", "program": "our DFT code", "known_error": "In our tests on 74 crystals, none a known magnet or with a U, 83 quadrupole couplings lay typically 10% from the measured ones, but small ones can be far off, and in four salts with nearly degenerate d orbitals Fe's Mössbauer splittings were mostly 1.6 to 3 times too large."}, "notes": ["The gradients are for atoms at rest. Vzz is the tensor's principal value of largest size. A coupling is the size of eQVzz/h, for the isotope's tabulated quadrupole moment Q (Stone, IAEA, INDC(NDS)-0833, 2021). A site's number counts its element's sites in the structure's order.", "The gradients are those of the magnetic state, whose order, uneven filling of the orbitals or slight distortion can give a site a gradient or an asymmetry that the structure's symmetry forbids. Where it makes a site's atoms differ, the largest is given. An NQR line leaves out the hyperfine field of that order, which would split it.", "The remaining notes are on the crystal's structure and ground state.", "In our tests on five chlorides and bromides, the gap in r²SCAN with a U was up to 1.5 eV too narrow. We have tested no fluoride, whose gap may be several eV too narrow.", "r²SCAN+U can choose the wrong magnetic order, or give one to a crystal that really has none."], "caution": "Some of these results are doubtful; see the notes after them.", "values": {"sites": {"Rb": {"Vzz_1e21_V_per_m2": -5.32, "asymmetry": 0.07, "isotope": "87Rb", "quadrupole_coupling_size_MHz": 17.2, "highest_NQR_line_MHz": 8.6}, "Cu": {"Vzz_1e21_V_per_m2": -27.0, "asymmetry": 0.08, "Vzz_axis": "at 85° to its shortest bond (to F)", "isotope": "63Cu", "quadrupole_coupling_size_MHz": 144, "highest_NQR_line_MHz": 71.9}, "Ga": {"Vzz_1e21_V_per_m2": 2.78, "asymmetry": 0.71, "isotope": "69Ga", "quadrupole_coupling_size_MHz": 11.5, "highest_NQR_line_MHz": 6.2}, "F1": {"Vzz_1e21_V_per_m2": -7.93, "asymmetry": 0.82}, "F2": {"Vzz_1e21_V_per_m2": 8.58, "asymmetry": 0.43}, "F3": {"Vzz_1e21_V_per_m2": -8.35, "asymmetry": 0.93}}}, "structure": {"cell": {"a": 5.384, "b": 8.874, "c": 6.091, "beta": 91.84}, "sites": [["Rb", "2a", 0, 0, 0], ["Cu", "2b", 0, 0.6779, 0.5], ["Ga", "2b", 0, 0.3413, 0.5], ["F", "4c", 0.1177, 0.5093, 0.6758], ["F", "4c", 0.1595, 0.2092, 0.6937], ["F", "4c", 0.1975, 0.828, 0.66]], "relaxed_in": "r²SCAN+U (U = 3 eV on Cu)", "starting_structure": "a calculated one from the Alexandria database"}, "ground_state": {"method": "r²SCAN+U", "program": "our DFT code", "energy_above_hull_meV_per_atom": 34, "magnetic_order": "ferromagnetic", "kind_of_order_is_decided_in_this_method": false}, "repeats": [{"of": "a calculation of field gradients", "report": ["Electric field gradients at Cu, by VASP in r²SCAN+U, for the crystal at rest. Vzz is the tensor's principal value of largest size, in 10²¹ V/m², and η its asymmetry. C_Q is the size of eQVzz/h, for ⁶³Cu, which has spin 3/2 and Q = −220 mb. Every atom is held where it was in our DFT code's calculation of the field gradients.", "Cu: Vzz = −26.0 at 85° to its shortest bond (to F) and η = 0.08, so ⁶³Cu has C_Q = 138 MHz and its NQR line at 69.2 MHz.", "Vzz at other sites: Rb −5.54, Ga +2.69, F1 −7.89 (with η = 0.85, so of unsure sign), F2 +8.73, F3 −8.35 (with η = 0.95, so of unsure sign).", "VASP can't search for the lowest filling of the d orbitals, so it was started from the one that our DFT code found, and kept that.", "In our tests in r²SCAN, gradients of over 10²¹ V/m² differed between the two codes by 2.5% in the median, and by 14% or more at one site in ten.", "The number of sites follows from the structure, which the repeat holds, so it isn't checked."], "run_times": {"this_calculation": ["Our DFT code, r²SCAN+U single point, 4 runs (9 atoms, spin-polarised): from 11 s (45 k-points, light settings) to 16 s (60 k-points) on 4 vCPUs (Intel Xeon), summing to 51 s.", "Our DFT code, r²SCAN+U single point (9 atoms, 252 k-points, spin-polarised): 16 s on 16 vCPUs (Intel Xeon).", "Our DFT code, r²SCAN+U search for the lowest filling of the orbitals, 2 runs (9 atoms, 3×3×3 k-mesh, spin-polarised, light settings): 13 to 31 s each on 4 vCPUs (Intel Xeon)."]}}], "notes_on_the_results": {"notes": ["By Löwdin's projections, Cu's d orbitals hold 9.15 electrons, and dxy + dx²−y² − (dxz + dyz)/2 − dz² is −0.80, with z along the axis of Vzz. These counts move charge from anions to cations, so they compare only between sites with like neighbours, and to about 0.03 electron. A positive imbalance makes Vzz more positive, but uneven p orbitals, which aren't counted, often outweigh it.", "Where the asymmetry is near 1, Vzz's sign and axis say little.", "The remaining notes are on the crystal's structure and ground state.", "The crystal lies 34 meV per atom above another structure of this formula, one built by analogy with a form of RbCuAlF₆, in space group Pnma.", "The magnetic order is undecided, since the lowest states are too close to rank with confidence.", "The electrons with a U may settle in several states, and this is the lowest that a search found in this cell."]}, "run_times": {"this_property": ["Our DFT code, r²SCAN+U single point with electric field gradients (9 atoms, 294 k-points, spin-polarised): 36 s on 16 vCPUs (Intel Xeon).", "Our DFT code, r²SCAN+U single point (9 atoms, 294 k-points, spin-polarised): 24 s on 16 vCPUs (AMD EPYC).", "Together these used 16 vCPU-minutes."]}}